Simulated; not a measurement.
{"material": "amorphous In₆₈Zn₃₂ oxide", "family": "amorphous oxide semiconductors", "design": {"base": "In", "second": "Zn", "second_percent": 32, "third": null, "third_percent": 0, "fourth": null, "fourth_percent": 0}, "nominal_atomic_percent": {"In": 29.06, "O": 57.26, "Zn": 13.68}, "method": "One cell of this glass, which learned potentials quenched from the melt and DFT then relaxed. One cell's values scatter about the glass's. Springs kept the hot anions from pairing. So fast a quench leaves more disorder than a real glass has, and the composition may really crystallise or unmix. VASP then calculated the cells in r²SCAN+rVV10 at one k-point, without spin. A cell counts as relaxed if no force is over 0.15 eV/Å. A learned potential proposes how the ions follow a strain or a field, and directions in which it slides are pinned. That can leave one cell's modulus a fifth too high. The moduli are Voigt's averages, an upper bound. Neighbours are counted within 1.32 times the cation's usual distance to its three nearest anions, and their means are over the cations. The mean bond length averages each kind of bond's median. The formation energy is from the elements' crystals and molecules, whose runs had their own cutoff and k-meshes, with no correction. The electrons' responses are plain r²SCAN's. ε∞ is from our DFT code, by perturbation theory on a 3×3×3 mesh, with the cells as VASP had relaxed them. The ions' part of κ is VASP's, with Born charges from a finite field at one k-point. The spectrum is VASP's, of independent electrons on a 3×3×3 mesh, with the empty bands raised by HSE06's shift. Tauc's line is fitted where α is 30,000 to 200,000 per cm, and no gap is given where it ends well below the cells' lowest transitions. The index is at 633 nm, from our DFT code's ε∞, with that spectrum's dispersion.", "check_against_measurements": {"summary": "Against measurements on dense films and bulk glasses of oxides and oxynitrides, this method's mean error, and its root-mean-square error in a change, were: density 1% low and 5% (45 cases); Young's modulus 18% low and 21% (29 cases); index 1% high and 3% (34 cases); dielectric constant κ 3% low and 37% (76 cases); Tauc gap 13% low and 23% (31 cases, and 1 with no value). Over amorphous materials of all sorts, they were 1% high and 2% for 50 bond lengths, and 1% high and 13% for 53 coordination numbers. No formation energy or thermal conductivity was compared. Those cases had ε∞ from VASP's finite field at one k-point, so the index and κ with our DFT code's ε∞ haven't been compared with measurements.", "properties": {"density": {"bar": "met", "least_change_taken_as_resolved": "12%"}, "Young's modulus": {"bar": "missed, with an error in a change of 21% (23% among films), against a bar of 11% and 64% for predicting no change", "least_change_taken_as_resolved": "26%"}, "refractive index": {"bar": "missed, with an error in a change of 4.1% among films, against a bar of 3.5% and 19% for predicting no change", "least_change_taken_as_resolved": "7%"}, "dielectric constant κ": {"bar": "missed, with an error in a change of 37% (45% among films), against a bar of 15% and 90% for predicting no change", "least_change_taken_as_resolved": "57%"}, "mean bond length": {"bar": "missed, with an error in a change of 2.7% among films, against a bar of 2% and 22% for predicting no change", "least_change_taken_as_resolved": "4%"}, "mean coordination number": {"bar": "missed, with an error in a change of 13% (15% among films), against a bar of 10% and 69% for predicting no change", "least_change_taken_as_resolved": "17%"}}}, "atoms_in_the_cell": {"In": 30, "O": 59, "Zn": 14}, "density_g_per_cm3": 6.622, "youngs_modulus_gpa": 109.825, "mean_coordination": 5.023, "mean_bond_length_angstrom": 2.108, "formation_energy_ev_per_atom": -1.715, "static_dielectric_constant": 14.006, "refractive_index": 2.223, "bulk_modulus_gpa": 113.459, "shear_modulus_gpa": 41.02, "electronic_dielectric_constant": 4.571, "hse06_gap_between_levels_at_gamma_ev": 2.113, "failures": [], "structure_from_the_learned_potential": {"cubic_cell_side_angstrom": 11.016, "positions_angstrom": {"In": [[1.906, 3.203, 0.162], [9.677, 5.45, 5.846], [3.975, 9.826, 4.908], [8.151, 8.224, 8.401], [9.355, 2.217, 4.227], [1.409, 4.53, 3.453], [1.401, 1.226, 4.837], [8.212, 10.328, 2.664], [5.8, 6.171, 0.018], [0.946, 9.205, 2.254], [8.97, 7.34, 0.362], [5.958, 2.43, 8.012], [0.938, 3.444, 7.465], [3.935, 3.757, 5.517], [3.992, 7.551, 2.456], [1.021, 6.28, 0.391], [9.767, 1.11, 7.513], [3.344, 0.36, 2.081], [4.503, 4.013, 1.819], [10.566, 10.358, 10.63], [7.205, 2.523, 0.833], [7.265, 10.767, 5.929], [8.657, 4.873, 9.103], [3.065, 5.487, 9.15], [10.199, 9.496, 5.657], [2.753, 0.664, 7.655], [5.686, 5.97, 7.48], [1.323, 7.151, 5.299], [3.055, 8.862, 10.596], [6.177, 9.717, 0.411]], "O": [[9.917, 3.254, 8.175], [6.5, 7.847, 7.008], [1.654, 4.006, 9.292], [8.24, 9.325, 4.574], [5.239, 8.18, 4.179], [8.732, 3.55, 10.757], [1.432, 10.013, 0.28], [0.785, 1.285, 8.032], [2.274, 10.669, 5.9], [4.047, 1.879, 8.656], [4.873, 8.061, 0.518], [9.372, 0.643, 9.593], [6.914, 4.32, 7.872], [10.103, 10.476, 1.749], [5.617, 2.561, 5.843], [5.376, 5.951, 2.185], [4.246, 10.636, 0.298], [3.581, 2.201, 0.955], [9.092, 6.414, 7.622], [0.618, 5.454, 6.828], [9.277, 2.42, 2.157], [6.962, 0.439, 1.389], [2.284, 7.661, 1.222], [3.016, 9.405, 3.004], [6.418, 1.649, 9.981], [3.031, 5.046, 0.338], [8.742, 3.659, 5.516], [5.313, 10.437, 6.45], [10.967, 5.846, 4.222], [6.634, 9.569, 9.333], [2.411, 2.509, 6.239], [10.335, 0.639, 5.469], [0.33, 2.952, 4.32], [6.401, 3.326, 2.78], [3.164, 7.967, 6.113], [0.377, 8.242, 6.968], [4.786, 6.626, 9.228], [0.231, 8.616, 4.15], [3.778, 5.02, 7.2], [1.389, 0.602, 2.848], [7.676, 0.907, 4.201], [3.378, 9.722, 8.622], [5.618, 5.344, 5.282], [5.809, 4.073, 0.132], [1.862, 7.266, 9.361], [8.547, 5.71, 1.813], [0.613, 4.437, 1.493], [7.663, 8.667, 1.45], [8.213, 6.378, 4.459], [2.72, 6.28, 3.918], [10.662, 7.539, 1.602], [7.56, 6.602, 9.943], [4.467, 0.608, 3.788], [8.844, 9.912, 7.199], [3.283, 3.572, 3.521], [0.463, 1.745, 0.096], [7.617, 1.227, 7.424], [10.371, 5.937, 10.135], [9.641, 8.672, 9.84]], "Zn": [[10.88, 1.302, 1.874], [4.532, 1.348, 10.443], [5.212, 9.219, 7.96], [2.164, 8.552, 7.688], [9.669, 6.838, 3.138], [6.946, 3.983, 5.717], [10.136, 2.451, 9.988], [0.005, 6.787, 8.41], [6.991, 7.792, 4.946], [5.924, 1.786, 3.892], [7.531, 0.254, 9.236], [4.26, 6.708, 5.133], [9.669, 4.213, 1.376], [7.051, 5.342, 3.074]]}}, "structure_relaxed_by_dft": {"cubic_cell_side_angstrom": 10.997, "positions_angstrom": {"In": [[1.901, 3.192, 0.154], [9.671, 5.438, 5.835], [3.97, 9.808, 4.906], [8.135, 8.214, 8.384], [9.337, 2.212, 4.213], [1.402, 4.523, 3.442], [1.402, 1.224, 4.827], [8.203, 10.311, 2.665], [5.788, 6.161, 0.017], [0.941, 9.196, 2.25], [8.954, 7.326, 0.357], [5.943, 2.424, 8.009], [0.932, 3.43, 7.454], [3.928, 3.753, 5.499], [3.993, 7.542, 2.45], [1.019, 6.27, 0.394], [9.744, 1.105, 7.502], [3.338, 0.359, 2.078], [4.491, 4.003, 1.817], [10.553, 10.347, 10.603], [7.195, 2.517, 0.829], [7.244, 10.746, 5.923], [8.648, 4.865, 9.08], [3.057, 5.484, 9.128], [10.184, 9.484, 5.646], [2.758, 0.659, 7.638], [5.681, 5.961, 7.473], [1.332, 7.14, 5.287], [3.051, 8.845, 10.577], [6.163, 9.711, 0.406]], "O": [[9.898, 3.25, 8.154], [6.486, 7.836, 6.993], [1.65, 3.995, 9.273], [8.235, 9.303, 4.565], [5.243, 8.188, 4.157], [8.708, 3.548, 10.732], [1.433, 9.994, 0.272], [0.782, 1.257, 8.019], [2.273, 10.645, 5.888], [4.027, 1.885, 8.647], [4.874, 8.048, 0.518], [9.346, 0.642, 9.581], [6.903, 4.313, 7.864], [10.085, 10.458, 1.741], [5.599, 2.55, 5.846], [5.358, 5.934, 2.19], [4.232, 10.613, 0.301], [3.57, 2.196, 0.963], [9.076, 6.412, 7.6], [0.634, 5.448, 6.818], [9.246, 2.42, 2.146], [6.947, 0.441, 1.396], [2.286, 7.642, 1.224], [3.005, 9.388, 3.007], [6.405, 1.644, 9.967], [3.027, 5.04, 0.336], [8.739, 3.648, 5.505], [5.289, 10.439, 6.456], [10.951, 5.842, 4.209], [6.619, 9.542, 9.313], [2.406, 2.506, 6.226], [10.324, 0.638, 5.455], [0.324, 2.952, 4.314], [6.39, 3.326, 2.775], [3.178, 7.956, 6.112], [0.372, 8.227, 6.946], [4.771, 6.641, 9.209], [0.233, 8.598, 4.142], [3.787, 4.989, 7.203], [1.384, 0.6, 2.843], [7.672, 0.898, 4.198], [3.363, 9.716, 8.616], [5.62, 5.328, 5.271], [5.798, 4.065, 0.126], [1.854, 7.261, 9.347], [8.519, 5.713, 1.805], [0.612, 4.423, 1.484], [7.657, 8.662, 1.432], [8.2, 6.357, 4.463], [2.729, 6.256, 3.922], [10.648, 7.535, 1.594], [7.542, 6.591, 9.913], [4.473, 0.594, 3.782], [8.83, 9.894, 7.19], [3.266, 3.547, 3.513], [0.47, 1.723, 0.086], [7.602, 1.23, 7.404], [10.353, 5.921, 10.124], [9.626, 8.658, 9.821]], "Zn": [[10.857, 1.312, 1.87], [4.517, 1.342, 10.427], [5.185, 9.188, 7.946], [2.151, 8.542, 7.681], [9.648, 6.846, 3.137], [6.944, 3.958, 5.722], [10.116, 2.447, 9.981], [0.004, 6.779, 8.394], [6.985, 7.779, 4.947], [5.924, 1.786, 3.886], [7.511, 0.248, 9.213], [4.278, 6.704, 5.123], [9.648, 4.218, 1.369], [7.031, 5.335, 3.089]]}}, "run_times": ["r²SCAN response to a field in our DFT code, 4 runs (103 atoms): 30 to 35 s each on one H100."]}